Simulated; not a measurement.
{"formula": "ZnTa2O6", "space_group": "Imm2", "property": "relaxed structure and formation energy", "method": {"name": "r²SCAN", "program": "dft", "known_error": "On oxides and halides in our tests, it missed measured formation enthalpies by 0.07 eV per atom and volumes by 1% on average. Its competing phases and elements may have used one too. Put on one zero, their energies agreed within 0.13 meV per atom in nine of ten, but about one magnetic run in fifty ended in another state."}, "notes": ["A learned potential took the relaxation's first steps, and DFT finished it. No distortion of lower symmetry was looked for, except any that an order of spins or orbitals brings, so the crystal may be unstable against one.", "The values with spin–orbit coupling rest on a further run, with no atom moved. All the others leave it out.", "The hull is built from a list of measured and predicted phases of these elements, in the same method. Most of those were relaxed by a learned potential and then loosely by DFT, which in a few left the potential's cell as it was.", "In our tests the cohesive energies of 22 transition metals missed by 0.4 eV per atom on average, and a compound carries its elements' errors in proportion.", "A label such as O1 counts that element's sites, in the structure's order.", "The formation energy is relative to hcp Zn, bcc Ta and O₂ molecules.", "In a wide-gap oxide of Ti, V, Nb, Ta, Mo or W, the gap in r²SCAN is typically 0 to 15% below the measured edge of absorption, by our tests."], "structure": {"cell": {"a": 5.625, "b": 7.483, "c": 5.152}, "sites": [["Zn", "2a", 0, 0, 0], ["Ta", "4d", 0, 0.2562, 0.468], ["O", "2a", 0, 0, 0.6196], ["O", "2b", 0, 0.5, 0.352], ["O", "8e", 0.2277, 0.1842, 0.1815]], "relaxed_in": "r²SCAN", "before_relaxation": {"source": "a calculated one from the Alexandria database", "space_group": "Imm2", "cell": {"a": 5.68, "b": 7.563, "c": 5.219}, "sites": [["Zn", "2a", 0, 0, 0], ["Ta", "4d", 0, 0.2555, 0.468], ["O", "2a", 0, 0, 0.6186], ["O", "2b", 0, 0.5, 0.3582], ["O", "8e", 0.228, 0.1858, 0.1826]]}}, "values": {"formation_energy_eV_per_atom": -2.746, "energy_above_hull_meV_per_atom": 47, "cohesive_energy_eV_per_atom": 6.57, "band_gap_eV": 3.4, "gap_is_direct": false, "least_direct_gap_eV": 3.46, "density_g_per_cm3": 8.01, "volume_Å3_per_atom": 12.05, "magnetic_order": "none", "formation_energy_with_spin_orbit_eV_per_atom": -2.743, "band_gap_with_spin_orbit_eV": 3.34, "least_direct_gap_with_spin_orbit_eV": 3.4, "dimensions_of_bonding": 3, "is_polar": true, "nearest_neighbours_Å": {"Ta–O": 1.92, "Zn–O": 1.96}, "neighbours": {"Zn": "5 O (1 at 1.96 and 4 at 2.10 Å) [distorted ZnO₅ square pyramid]", "Ta": "6 O at 1.92 to 2.07 Å [TaO₆ octahedron, angles 78 to 104°]", "O1": "1 Zn at 1.96 Å and 2 Ta at 2.07 Å", "O2": "2 Ta at 1.92 Å (144° apart)", "O3": "2 Ta at 1.94 and 2.03 Å and 1 Zn at 2.10 Å"}, "shortest_distances_of_other_pairs_Å": {"Zn–Ta": 3.08, "Ta–Ta": 3.65}, "lowest_mixture_of_other_formulas": [{"formula": "Ta2O5", "space_group": "C2/c", "share_of_atoms": 0.518, "formation_energy_eV_per_atom": -3.09, "structure_is_by_analogy": true}, {"formula": "Zn3Ta2O8", "space_group": "C2/c", "share_of_atoms": 0.481, "formation_energy_eV_per_atom": -2.438, "structure_is_from": "the Materials Project"}], "energy_above_that_mixture_meV_per_atom": 30}, "measured": ["Measured on ZnTa2O6 (Pbcn): band gap 4.36 eV.", "Measured on Ta2ZnO6 (Pbcn): volume 11.32 Å³/atom (diffraction)."], "notes_on_the_results": {"notes": ["Through its 5 O, Zn shares edges with 2 Ta, and corners with 6 Ta. Through its 6 O, Ta shares an edge with 1 Zn, and corners with 3 Zn and 6 Ta (Ta–O–Ta 136 to 148°).", "The crystal lies 47 meV per atom above another structure of this formula, a measured one (COD 2002311) in space group Pbcn. That structure has a formation energy of −2.794 eV per atom and 11.3 Å³ per atom, and is listed with 36 atoms in its primitive cell. On its own mesh of k-points, that structure's gap is 3.6 eV in r²SCAN.", "No moments survive from a start with parallel spins.", "The band gap is indirect, from a point near k = (0, 0.29, 0) to Γ. At their nearest, the two edges' k-points lie 0.24 Å⁻¹ apart. The least direct gap lies at Γ. Here k is in the reciprocal axes of the conventional cell."]}, "run_times": {"relaxation_and_ground_state": ["The learned potential PET-MAD, first guess at the structure, which DFT may not use (9 atoms): 14 s on 4 vCPUs (AMD EPYC).", "r²SCAN single point, 3 runs (9 atoms): from 7 s (4×4×4 k-mesh) to 14 s (7×7×7 k-mesh) on 4 vCPUs (AMD EPYC), summing to 30 s.", "r²SCAN relaxation (9 atoms, 75 k-points, 6 steps): 10 s on 4 vCPUs (AMD EPYC).", "r²SCAN single point with band energies, 2 runs (9 atoms, 75 k-points): 6 s (bands at 12 k-points) and 14 s (bands at 96 k-points) on 4 vCPUs (AMD EPYC).", "r²SCAN+SOC single point with band energies (9 atoms, 4×4×4 k-mesh, bands at 11 k-points): 14 s on 4 vCPUs (AMD EPYC).", "Together these used 5.9 vCPU-minutes."]}}